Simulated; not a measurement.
{"film": "amorphous In–Zn oxide (In:Zn = 1:3)", "defect": "one added H", "method": "Plane-wave PAW DFT in VASP 6.6.1, with the potentials In_d, Ga_d_GW, Zn, O and H, at 450 eV, in a periodic amorphous cell of about 72 metal atoms, made self-consistent at the one k-point (¼, ¼, ¼). Each run begins with a rough one in PBEsol, which in a charged cell gives a BRMIX warning, as it starts from neutral atoms. Every run is a single point at a structure that r²SCAN relaxed in our DFT code, in a cell that a learned potential had quenched. A defect's structure is a minimum from a search about one site. It needn't be the lowest there, nor its charge the stable one. The cell has one defect for about 100 O, and a uniform background cancels any charge. Its O are matched to the perfect film's by the least movement, which also names any vacant site, and a distance from the defect is from the nearest of that site and its H. r²SCAN and LAK are meta-GGAs, and HSE06 is a screened hybrid. A shift is a core electron's binding energy, as XPS sees it, less its element's mean in the perfect cell. An initial-state shift has no hole, and is that of the depth of r²SCAN's 1s level, for the metals too. A shift with the hole comes from the cost in total energy of taking an electron from one atom's O 1s, In 3d, Ga 2p or Zn 2p shell and out of the cell, while the valence electrons relax, without spin, and the atoms and the other core electrons are held. That cost less the 1s level's depth is set against its mean over eight O, or two atoms of that metal, drawn at random from the perfect cell, and the difference is added to the initial-state shift. A defect's cell is aligned with the perfect one on the levels of the half of the atoms that lie furthest from the defect. The atoms described are any hydroxyl's O, the nearest metal to any H on metal and, where electrons are trapped, the nearby metal or pair of metals whose spheres gain most s electrons in r²SCAN. Beside an H, those must also match the metals that hold the electrons in our DFT code. If that leaves no O or no metal, the most changed one is added, which is that within 4 Å whose 1s level the defect moves most, up or down. In, Ga and Zn count as bonded to O within 2.65, 2.35 and 2.5 Å, and to H within 2.45, 2.2 and 2.25, and H to O within 1.3. Sites with no such form, which can be most of them, give no value. Two sites that lead to one form count once, and a quantity is over those that have it in all its methods.", "film's_making": "The film is modelled by 7 cubic, periodic and stoichiometric cells of 153 atoms, with no surface and no hydrogen of their own. A learned potential cooled each from a melt, at 30 K/ps from 1,900 to 700 K, at no pressure. Most compositions were cooled more slowly, but those like this one then tend to crystallise. 3 more of this film's cells were dropped for beginning to crystallise. r²SCAN relaxed the cells to zero pressure, though a cube keeps a shear stress of about 1 GPa, and aged them: it put a vacancy (neutral, and +2) or a proton at each O, or a hydride beside each metal atom, relaxed, undid that and relaxed again, and kept any form that was over 0.04 eV lower with no O–O or metal–metal bond. A wider search can still find lower ones. A sputtered or ALD film isn't made so, and its structure may differ.", "known_errors": "An initial-state shift can have the wrong sign beside a defect: in our first 450 or so defects, r²SCAN's hole added 0.4 to 1.0 eV at a hydroxyl, and took 0.3 to 1.0 eV from a metal with trapped electrons, 0.2 ± 0.1 from a hydride's metal and 0.1 ± 0.2 from an O beside a vacancy. Beside a charged defect that was alone, with no free carriers, the shifts would be roughly 0.2 eV higher for each positive charge and lower for each negative one, which can be 100% of them, and that isn't added. The few drawn atoms leave the zero of the shifts with a hole unsure by about 0.04 eV, or 8% of a shift of 0.5 eV. In five defects' cells, a cutoff of 600 eV or four k-points moved r²SCAN's shifts by at most 0.01 eV, or 2% of their mean size. Between gases, such shifts were within about 5% of those of PySCF with all electrons, though each metal had only two or three gases. No larger cell was tried, and no second code has repeated a film.", "lab_check": "Against hydroxyls' measured O 1s shifts in eight crystalline hydroxides and oxyhydroxides, r²SCAN's were 14% (0.16 eV) off on average, mostly too small, which passes our bar of 25%. LAK's and HSE06's were 12% off. In amorphous InGaZnO₄, ZnGa₂O₄ and ZnAl₂O₄, seven separations of O 1s from a metal's line, less the same in that metal's own oxide, were 92% (0.23 eV) off in r²SCAN, which misses that bar, though the sources themselves scatter by 0.1 to 0.3 eV. The shifts of metal–metal bonds in GaSe and InSe had the right sign and were 33% too small, but are too few for a test. No shift at a vacancy or a hydride was checked.", "summary_of": "XPS shifts", "density_g/cm³": 6.03, "cells": 7, "the In 3d shift of a metal with a share of the trapped electrons at charge −1 (with two electrons trapped on metals), with the hole, in eV": {"values": 25, "how_many_of_those_are_of_a_form_that": {"is shallow in r²SCAN, and may ionise in a larger cell": 24, "leaves a lasting rearrangement of the film": 13, "lies over another that a wider search found at its site": 4, "is of a sort that in HSE06 is almost never as stable as charge +1, except in Ga-rich films with no In": 25}, "mean": {"r²SCAN": -0.52, "LAK": -0.56, "HSE06": -0.64}, "standard_deviation": {"r²SCAN": 0.19, "LAK": 0.2}, "least": {"r²SCAN": -0.87, "LAK": -0.96, "HSE06": -1.14}, "most": {"LAK": -0.2}, "mean_by_the_atom's_neighbours,_or_for_a_hydroxyl's_H_by_its_O's": {"3 O (7 values)": {"r²SCAN": -0.55, "LAK": -0.59, "HSE06": -0.67}, "4 O (15 values)": {"r²SCAN": -0.53, "LAK": -0.58, "HSE06": -0.65}, "5 O (3 values)": {"r²SCAN": -0.37, "LAK": -0.4, "HSE06": -0.47}}}, "the In 3d shift of the most changed metal within 4 Å at charge +1, with the hole, in eV": {"values": 6, "how_many_of_those_are_of_a_form_that": {"leaves a lasting rearrangement of the film": 2, "lies over another that a wider search found at its site": 1}, "mean": {"r²SCAN": 0.19, "LAK": 0.19, "HSE06": 0.19}, "standard_deviation": {"r²SCAN": 0.24, "HSE06": 0.26}, "least": {"HSE06": -0.26}, "most": {"r²SCAN": 0.4, "LAK": 0.43, "HSE06": 0.39}, "mean_by_the_atom's_neighbours,_or_for_a_hydroxyl's_H_by_its_O's": {"5 O (3 values)": {"r²SCAN": 0.2, "LAK": 0.19, "HSE06": 0.22}, "6 O (3 values)": {"r²SCAN": 0.17, "LAK": 0.2, "HSE06": 0.17}}}, "the O 1s shift of a hydroxyl's O at charge +1, with the hole, in eV": {"values": 31, "how_many_of_those_are_of_a_form_that": {"leaves a lasting rearrangement of the film": 11, "lies over another that a wider search found at its site": 7}, "mean": {"r²SCAN": 1.46, "LAK": 1.6, "HSE06": 1.49}, "standard_deviation": {"r²SCAN": 0.42, "LAK": 0.44, "HSE06": 0.44}, "least": {"r²SCAN": 0.79, "LAK": 0.91, "HSE06": 0.78}, "most": {"r²SCAN": 2.58, "LAK": 2.73, "HSE06": 2.64}, "mean_by_the_atom's_neighbours,_or_for_a_hydroxyl's_H_by_its_O's": {"In2Zn (6 values)": {"r²SCAN": 1.4, "LAK": 1.55, "HSE06": 1.44}, "InZn (4 values)": {"r²SCAN": 0.9, "LAK": 1.02, "HSE06": 0.9}, "InZn2 (8 values)": {"r²SCAN": 1.73, "LAK": 1.88, "HSE06": 1.76}, "Zn3 (12 values)": {"r²SCAN": 1.48, "LAK": 1.6, "HSE06": 1.49}}}, "the O 1s shift of a hydroxyl's O at charge −1 (with two electrons trapped on metals), with the hole, in eV": {"values": 29, "how_many_of_those_are_of_a_form_that": {"is shallow in r²SCAN, and may ionise in a larger cell": 28, "leaves a lasting rearrangement of the film": 15, "is of a sort that in HSE06 is almost never as stable as charge +1, except in Ga-rich films with no In": 29, "lies over another that a wider search found at its site": 4}, "mean": {"r²SCAN": 1.03, "LAK": 1.13, "HSE06": 1.0}, "standard_deviation": {"r²SCAN": 0.43, "LAK": 0.45, "HSE06": 0.45}, "least": {"HSE06": 0.09}, "most": {"r²SCAN": 1.75, "LAK": 1.89, "HSE06": 1.79}, "mean_by_the_atom's_neighbours,_or_for_a_hydroxyl's_H_by_its_O's": {"In2Zn (3 values)": {"r²SCAN": 0.97, "LAK": 1.08, "HSE06": 0.95}, "InZn2 (14 values)": {"r²SCAN": 1.04, "LAK": 1.14, "HSE06": 1.01}, "Zn3 (7 values)": {"r²SCAN": 1.01, "LAK": 1.1, "HSE06": 0.97}}}, "the O 1s shift of the most changed O within 4 Å at charge −1, with the hole, in eV": {"values": 28, "how_many_of_those_are_of_a_form_that": {"is of a sort that usually isn't the lowest at this charge": 28, "leaves a lasting rearrangement of the film": 9, "is shallow in r²SCAN, and may ionise in a larger cell": 1, "relaxes to another structure in HSE06": 1}, "mean": {"r²SCAN": -0.38, "LAK": -0.4, "HSE06": -0.4}, "standard_deviation": {"r²SCAN": 0.33, "LAK": 0.34, "HSE06": 0.34}, "least": {"r²SCAN": -0.89, "LAK": -0.92, "HSE06": -0.97}, "most": {"r²SCAN": 0.59, "LAK": 0.59, "HSE06": 0.59}, "mean_by_the_atom's_neighbours,_or_for_a_hydroxyl's_H_by_its_O's": {"In2Zn2 (7 values)": {"r²SCAN": -0.41, "LAK": -0.42, "HSE06": -0.43}, "InZn3 (13 values)": {"r²SCAN": -0.29, "LAK": -0.31, "HSE06": -0.31}, "Zn4 (5 values)": {"r²SCAN": -0.4, "LAK": -0.44, "HSE06": -0.45}}}, "the Zn 2p shift of a metal with a share of the trapped electrons at charge −1 (with two electrons trapped on metals), with the hole, in eV": {"values": 20, "how_many_of_those_are_of_a_form_that": {"is shallow in r²SCAN, and may ionise in a larger cell": 20, "leaves a lasting rearrangement of the film": 9, "is of a sort that in HSE06 is almost never as stable as charge +1, except in Ga-rich films with no In": 20, "lies over another that a wider search found at its site": 3}, "mean": {"r²SCAN": -0.1, "LAK": -0.19, "HSE06": -0.2}, "standard_deviation": {"r²SCAN": 0.3, "LAK": 0.33, "HSE06": 0.34}, "least": {"r²SCAN": -0.64, "LAK": -0.75, "HSE06": -0.8}, "most": {"r²SCAN": 0.44, "LAK": 0.38, "HSE06": 0.37}}, "the Zn 2p shift of the most changed metal within 4 Å at charge +1, with the hole, in eV": {"values": 25, "how_many_of_those_are_of_a_form_that": {"leaves a lasting rearrangement of the film": 9, "lies over another that a wider search found at its site": 6}, "mean": {"r²SCAN": 0.24, "LAK": 0.24}, "standard_deviation": {"r²SCAN": 0.3, "LAK": 0.31, "HSE06": 0.32}, "least": {"r²SCAN": -0.33, "LAK": -0.37, "HSE06": -0.35}, "most": {"r²SCAN": 0.96, "LAK": 0.97, "HSE06": 1.02}, "mean_by_the_atom's_neighbours,_or_for_a_hydroxyl's_H_by_its_O's": {"3 O (5 values)": {"r²SCAN": 0.58, "LAK": 0.58, "HSE06": 0.64}, "4 O (20 values)": {"r²SCAN": 0.15, "LAK": 0.15}}}, "the Zn 2p shift of the nearest metal to an H on metal at charge −1, with the hole, in eV": {"values": 26, "how_many_of_those_are_of_a_form_that": {"is of a sort that usually isn't the lowest at this charge": 26, "leaves a lasting rearrangement of the film": 9, "is shallow in r²SCAN, and may ionise in a larger cell": 1, "relaxes to another structure in HSE06": 1}, "mean": {"r²SCAN": 0.09, "LAK": 0.05, "HSE06": 0.06}, "standard_deviation": {"LAK": 0.26, "HSE06": 0.26}, "least": {"r²SCAN": -0.73, "LAK": -0.81, "HSE06": -0.79}, "most": {"r²SCAN": 0.36, "LAK": 0.34, "HSE06": 0.39}, "mean_by_the_atom's_neighbours,_or_for_a_hydroxyl's_H_by_its_O's": {"3 O and 1 H (20 values)": {"r²SCAN": 0.17, "LAK": 0.13, "HSE06": 0.15}, "4 O and 1 H (5 values)": {"HSE06": -0.22}}}, "the change from the perfect film in the mean initial-state shift of the O other than a hydroxyl's within 4 Å of the defect at charge +1, in eV": {"values": 31, "how_many_of_those_are_of_a_form_that": {"leaves a lasting rearrangement of the film": 11, "lies over another that a wider search found at its site": 7}, "mean": {"r²SCAN": 0.08}, "standard_deviation": {"r²SCAN": 0.06}, "least": {"r²SCAN": -0.11}, "most": {"r²SCAN": 0.21}}, "the change from the perfect film in the mean initial-state shift of the O other than a hydroxyl's within 4 Å of the defect at charge −1 (with two electrons trapped on metals), in eV": {"values": 29, "how_many_of_those_are_of_a_form_that": {"is shallow in r²SCAN, and may ionise in a larger cell": 28, "leaves a lasting rearrangement of the film": 15, "is of a sort that in HSE06 is almost never as stable as charge +1, except in Ga-rich films with no In": 29, "lies over another that a wider search found at its site": 4}, "mean": {"r²SCAN": -0.07}, "standard_deviation": {"r²SCAN": 0.09}}, "the change from the perfect film in the mean initial-state shift of the O within 4 Å of the defect at charge −1, in eV": {"values": 28, "how_many_of_those_are_of_a_form_that": {"is of a sort that usually isn't the lowest at this charge": 28, "leaves a lasting rearrangement of the film": 9, "is shallow in r²SCAN, and may ionise in a larger cell": 1, "relaxes to another structure in HSE06": 1}, "mean": {"r²SCAN": -0.1}, "standard_deviation": {"r²SCAN": 0.07}, "least": {"r²SCAN": -0.2}, "most": {"r²SCAN": 0.08}}, "the change from the perfect film in the number of the cell's O other than a hydroxyl's with an initial-state shift of over +0.8 eV at charge +1": {"values": 31, "how_many_of_those_are_of_a_form_that": {"leaves a lasting rearrangement of the film": 11, "lies over another that a wider search found at its site": 7}, "mean": {"r²SCAN": -0.13}, "standard_deviation": {"r²SCAN": 0.34}, "least": {"r²SCAN": -1.0}, "most": {"r²SCAN": 0.0}}, "the change from the perfect film in the number of the cell's O other than a hydroxyl's with an initial-state shift of over +0.8 eV at charge −1 (with two electrons trapped on metals)": {"values": 29, "how_many_of_those_are_of_a_form_that": {"is shallow in r²SCAN, and may ionise in a larger cell": 28, "leaves a lasting rearrangement of the film": 15, "is of a sort that in HSE06 is almost never as stable as charge +1, except in Ga-rich films with no In": 29, "lies over another that a wider search found at its site": 4}, "mean": {"r²SCAN": -0.14}, "standard_deviation": {"r²SCAN": 0.35}, "least": {"r²SCAN": -1.0}, "most": {"r²SCAN": 0.0}}, "the change from the perfect film in the number of the cell's O with an initial-state shift of over +0.8 eV at charge −1": {"values": 28, "how_many_of_those_are_of_a_form_that": {"is of a sort that usually isn't the lowest at this charge": 28, "leaves a lasting rearrangement of the film": 9, "is shallow in r²SCAN, and may ionise in a larger cell": 1, "relaxes to another structure in HSE06": 1}, "mean": {"r²SCAN": -0.14}, "standard_deviation": {"r²SCAN": 0.36}, "least": {"r²SCAN": -1.0}, "most": {"r²SCAN": 0.0}}}